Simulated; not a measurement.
{"formula": "Sc3TiSb4", "space_group": "Cmmm", "property": "Bader charges", "method": {"name": "r²SCAN, with Bader's analysis of the density", "program": "our DFT code", "known_error": "In our tests on over 100 crystals, our DFT code's and VASP's mean charges of an element differed by 0.01 e in the median, and by about 0.3 e at most, in perchlorates, where our DFT code's match a calculation with all the electrons."}, "notes": ["Sites are numbered by element in the order of the structure's list, and are given only where an element's atoms differ by 0.05 e or more.", "A Bader charge is not an oxidation state: in a salt it's usually smaller, and in an alloy it also counts how the atoms share the space.", "Our own script averages the atoms' charges, and gives any maximum of the density on a bond between two like atoms of a non-metal or metalloid to those atoms.", "Electrons between the atoms, as in an electride, count as an atom's unless the density has a maximum there.", "The values leave out spin–orbit coupling.", "The remaining notes are on the crystal's structure and ground state.", "r²SCAN can give a metal moments that are too large, or that the real one lacks, and can choose the wrong order."], "values": {"mean_charges_e": {"Sc": 1.57, "Ti": 1.36, "Sb": -1.51}, "charges_of_unlike_sites_e": {"Sb1": -1.49, "Sb2": -1.54}, "mean_basin_volumes_Å3": {"Sc": 12.2, "Ti": 12.6, "Sb": 36.8}}, "structure": {"cell": {"a": 8.232, "b": 11.623, "c": 4.102}, "sites": [["Sc", "2a", 0, 0, 0], ["Sc", "4f", 0.25, 0.25, 0.5], ["Ti", "2b", 0.5, 0, 0], ["Sb", "4h", 0.2583, 0, 0.5], ["Sb", "4i", 0, 0.2537, 0]], "relaxed_in": "r²SCAN", "starting_structure": "a calculated one from the Alexandria database"}, "ground_state": {"method": "r²SCAN", "program": "our DFT code", "energy_above_hull_meV_per_atom": 52, "magnetic_order": "antiferromagnetic"}, "run_times": {"this_property": ["Our DFT code, r²SCAN single point with Bader charges (16 atoms, 216 k-points, spin-polarised): 1.7 min on 16 vCPUs (AMD EPYC)."]}}